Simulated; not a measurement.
{"fragment": "SiH3I", "formula": "SiH3I", "face": "ZrSi₂(021)", "about": "Part of a network of reactions for the thermal atomic layer deposition of ZrSi2 on itself. The slab was cut from the crystal at rev-vdW-DF2's lattice (a = 3.698, b = 14.789, c = 3.674 Å), and is 8.9 Å thick, with its lowest 56% of atoms held and Si outermost. In rev-vdW-DF2 it had the lowest surface energy, by only 2.8%, of 36 endings of 9 low-index faces that aren't polar, each in its smallest cell, at chemical potentials midway between those of the film's equilibria with its two neighbouring solids. In rev-vdW-DF2's tests of this slab with Cl, CO and an adatom, a finer k-mesh than the energies' moved an energy of adsorption by up to 0.02 eV (1.3%), a wider cell (where the site was the same) by 0.03 eV (2.3%), and more held layers by 0.10 eV (7.1%), where the percentages are of those energies' mean size. By rev-vdW-DF2's static energies this ending would take up more Si even at the film's Si-poor limit, so a lone fragment here binds to a face that would probably be partly covered.", "method": "Plane-wave PAW DFT. rev-vdW-DF2 made the structures and vibrations, from starts that learned potentials proposed, and r²SCAN+rVV10, optB88-vdW and RPBE are single points on those structures. optB88-vdW is close kin to rev-vdW-DF2, so their agreement shows little, and RPBE has no dispersion, so it binds large fragments too weakly. A star marks what is adsorbed. Each fragment is alone in its cell on a clean face, where a film that grows is crowded and rough. Energies are electronic, with no zero-point energy unless they say so. The slab is Zr18Si36, with its lowest 30 atoms held, in a cell of 0.92 nm² by 27.5 Å, with a dipole correction. Its k-mesh is 2×2 shifted for structures and 3×3 for energies, which are extrapolated from a Gaussian smearing of 0.2 eV. Each energy had a search for lower electronic states. rev-vdW-DF2's also tested for a magnet, and the other methods have spin only where it found one. Free molecules and solids were relaxed in rev-vdW-DF2 too, in cells and meshes of their own, and each method has one cutoff for them and the slab. Atoms count as bonded within 1.22 times the sum of their covalent radii plus 0.1 Å, and hollows of different stacking aren't told apart. Wavenumbers are with the slab held still, so by the reduced mass the stretch of a bond to one of its atoms is too low, by up to about half where that atom is much the lighter.", "search": "The learned potential PET-MAD relaxed 40 starts, which were made by bringing the free molecule down onto the face, so a form that lies behind a barrier isn't among them. It then tried 16 changes to the lowest. Another learned potential relaxed 96 more starts. DFT relaxed 5 of the proposed structures.", "known_errors": ["Against 9 binding energies of H, O and small molecules on Ru, Rh and Ir, derived from measurements, the mean absolute error was 0.33 eV (29% of the mean size) in rev-vdW-DF2, 0.49 (43%) in r²SCAN+rVV10, 0.33 (29%) in optB88-vdW and 0.29 (25%) in RPBE. In rev-vdW-DF2, all of them were too strong. RPBE's error is mostly that of NH₃ and two alkanes, which it binds too weakly or not at all. In rev-vdW-DF2, 7 differences between them of over 0.2 eV (0.61 on average) were 25% off, and 100% had the right sign. So rev-vdW-DF2 missed our pass mark (0.2 eV and 25%, with differences under 50% off and 85% right in sign). Trends between faces are barely tested. No measured case had a halogen, a precursor or a large ligand, or was on Mo or a compound.", "A random 75 early fragments were searched again, about three times as hard and from another seed. In rev-vdW-DF2 that found a state over 0.1 eV lower (3% of a mean formation energy) in 6 of them, by at most 0.8 eV. The larger ones among them had had about 50 to 65 starts on PET-MAD, where later ones have 112."], "adsorption_energy_eV": {"reaction": "SiH3I(g) → SiH3I*", "rev-vdW-DF2": -0.58, "r²SCAN+rVV10": -0.57, "optB88-vdW": -0.59, "RPBE": 0.09, "range": "0.68 eV, 149% of their mean size (0.02 eV without RPBE)", "signs": "differ, but only by RPBE's"}, "formation_energy_eV": {"reaction": "SiH4(g) + HI(g) → SiH3I* + H2(g)", "rev-vdW-DF2": -1.23, "r²SCAN+rVV10": -1.26, "optB88-vdW": -1.26, "RPBE": -0.53, "range": "0.73 eV, 68% of their mean size (0.03 eV without RPBE)", "signs": "agree"}, "desorption": {"about": "Whole, by detailed balance with an ideal gas, assuming that every collision sticks with no barrier, on 15 sites a nm². It may react sooner. The adsorbate's atoms vibrate harmonically on a rigid slab, with imaginary modes and those under 50 cm⁻¹ raised to that, which understates the entropy of what is loosely bound.", "°C": [200, 300, 400], "rev-vdW-DF2_zero_point_change_on_adsorbing_eV": 0.02, "free_energy_of_adsorption_at_10_Pa_eV": {"rev-vdW-DF2": [0.65, 0.89, 1.13], "r²SCAN+rVV10": [0.66, 0.9, 1.14], "optB88-vdW": [0.63, 0.88, 1.12]}, "log10_rate_constant_per_s": {"rev-vdW-DF2": [10.7, 11.6, 12.2], "r²SCAN+rVV10": [10.8, 11.7, 12.3], "optB88-vdW": [10.6, 11.5, 12.1], "range": [0.2, 0.2, 0.2]}, "unbound_at_this_structure_or_too_weakly_bound_for_a_rate_in": ["RPBE"]}, "in_rev-vdW-DF2": {"bonded": "Si to 1 Zr; H to 1 Zr", "bonds_to_the_slab_Å": {"Si1–Zr(s)": [3.17], "H3–Zr(s)": [2.06]}, "own_bonds_Å": {"Si1–H2": 1.49, "Si1–H3": 1.54, "Si1–H4": 1.48, "Si1–I5": 2.51}, "bader_charge_e": -0.15, "bader_charges_e": {"Si1": 2.33, "H2": -0.63, "H3": -0.69, "H4": -0.64, "I5": -0.52}, "work_function_eV": {"clean": 4.95, "with_it": 5.16}, "d_band_centre_of_the_bonded_atoms_when_clean_eV": 1.31, "largest_move_of_a_slab_atom_Å": 0.07, "wavenumbers_cm-1": "12 18 39 107 158 269 294 607 666 675 827 1038 1870 2158 2197", "poses_and_their_eV_above_it_on_the_structures_mesh": [["Si to 1 Zr; H to 1 Zr", 0.0], ["I to 1 Zr", 0.05], ["I to 1 Zr", 0.08], ["H to 1 Zr", 0.09]], "structure_Å": "Si1 0.00 0.00 1.98; H2 1.34 0.33 2.54; H3 -0.43 1.11 1.01; H4 -0.26 -1.43 1.70; I5 -1.71 0.65 3.70; Zr(s) -0.52 0.84 -1.03"}, "run_times": ["a search for a fragment's poses with the learned potential PET-MAD (59 atoms): 211 s on 16 vCPUs (Intel Xeon).", "relaxations with a learned potential, and not DFT (59 atoms): 13 s on one shared H100.", "rev-vdW-DF2 relaxation of a slab, 6 runs (54 to 59 atoms): 18 to 113 s each on 16 vCPUs (AMD EPYC, Intel Xeon).", "rev-vdW-DF2 single point on a slab, with a search for lower electronic states, 4 runs (54 to 59 atoms): 10 to 330 s each on 16 vCPUs (AMD EPYC, Intel Xeon).", "r²SCAN+rVV10 single point on a slab, with a search for lower electronic states, 2 runs (54 to 59 atoms): 99 to 227 s each on 16 vCPUs (Intel Xeon).", "optB88-vdW single point on a slab, with a search for lower electronic states, 2 runs (54 to 59 atoms): 66 to 75 s each on 16 vCPUs (Intel Xeon).", "RPBE single point on a slab, with a search for lower electronic states, 2 runs (54 to 59 atoms): 32 to 42 s each on 16 vCPUs (Intel Xeon).", "rev-vdW-DF2 force constants of an adsorbate by finite differences in the DFT code (59 atoms): 379 s on 16 vCPUs (Intel Xeon)."]}